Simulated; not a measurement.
{"formula": "BaCu2SnS4", "space_group": "C2", "property": "Seebeck coefficient against doping and temperature", "of": {"carriers": "electrons"}, "method": {"name": "Boltzmann equation at a constant relaxation time, on HSE06's bands with spin–orbit coupling, as our own script fitted them to its levels and r²SCAN's", "program": "The DFT code and BoltzTraP2 26.3.1", "known_error": "In our only tests with gaps over 1 eV in r²SCAN, on three oxides and TiCoSb, whose gaps reach 2.2 eV, it fell short of all 14 measured coefficients, typically by a third."}, "notes": ["BoltzTraP2 interpolated the bands from 258 k-points that symmetry leaves distinct, and misses further points near the edges by about 1 meV.", "Each mass is that of one parabolic band with as many electrons and the same conductivity or Seebeck coefficient.", "The values without an axis are for grains of all orientations side by side. In so low a symmetry the axes are the conductivity's principal ones, which are found anew at each doping and temperature.", "While one sign of carrier conducts, the coefficient depends on how the relaxation time changes with energy, and not on its length. The second set of values has scattering in proportion to the density of states, which in doped crystals missed measurements by more, nearly always falling short, and sometimes had the wrong sign.", "The highest power factor is sought among the dopings of 10¹⁷ to 10²¹ per cm³ that give the coefficient the carriers' own sign, and leave the Fermi level within 0.5 eV of the gap.", "Doping only moves the Fermi level in the static crystal's bands, which is crude at 10²¹ per cm³. Phonon drag and polarons are left out, and whether the crystal can be so doped or so heated isn't calculated.", "The remaining notes are on the crystal's structure and ground state.", "r²SCAN puts Cu's and Ag's filled d levels too high, so such a compound's gap is typically 0.6 to 1.1 eV too narrow, and can close."], "caution": "Some of these results are doubtful; see the notes after them.", "values": {"net_doping_per_cm3": [1e+18, 1e+19, 1e+20, 1e+21], "seebeck_coefficient_microvolt_per_K": {"300 K": [-363, -178, -51, null], "600 K": [-455, -261, -100, -39], "900 K": [-515, -320, -147, -53]}, "seebeck_coefficient_with_scattering_by_density_of_states_microvolt_per_K": {"300 K": [-309, -132, -19, null], "600 K": [-397, -205, -45, 74], "900 K": [-450, -254, -77, 61]}, "seebeck_coefficient_by_axis_microvolt_per_K": {"best conducting": {"300 K": [-363, -177, -52, null], "600 K": [-455, -261, -100, -44], "900 K": [-516, -321, -148, -58]}, "second": {"300 K": [-363, -177, -51, null], "600 K": [-454, -261, -100, -36], "900 K": [-515, -320, -147, -50]}, "third": {"300 K": [-365, -179, -50, null], "600 K": [-455, -261, -98, -34], "900 K": [-514, -318, -144, -47]}}, "conductivity_over_relaxation_time_1e18_per_ohm_m_s": {"300 K": [0.076, 0.75, 6.2, null], "600 K": [0.069, 0.68, 5.7, 21], "900 K": [0.057, 0.56, 4.7, 18]}, "conductivity_over_relaxation_time_by_axis_1e18_per_ohm_m_s": {"best conducting": {"300 K": [0.098, 0.96, 7.9, null], "600 K": [0.089, 0.87, 7.3, 27], "900 K": [0.074, 0.73, 6.1, 24]}, "second": {"300 K": [0.08, 0.78, 6.4, null], "600 K": [0.072, 0.71, 5.9, 22], "900 K": [0.06, 0.59, 4.9, 19]}, "third": {"300 K": [0.05, 0.49, 4.1, null], "600 K": [0.046, 0.45, 3.7, 13], "900 K": [0.038, 0.37, 3.1, 11]}}, "fermi_level_above_the_conduction_band_bottom_eV": {"300 K": [-0.04, 0.03, 0.19, null], "600 K": [-0.15, -0.02, 0.17, 0.48], "900 K": [-0.28, -0.09, 0.13, 0.43]}, "conductivity_mass_in_electron_masses": {"300 K": [0.37, 0.38, 0.46, null], "600 K": [0.41, 0.42, 0.5, 1.4], "900 K": [0.49, 0.5, 0.6, 1.6]}, "seebeck_mass_in_electron_masses": {"300 K": [0.36, 0.37, 0.37, null], "600 K": [0.37, 0.37, 0.39, 0.65], "900 K": [0.4, 0.4, 0.42, 0.6]}, "highest_power_factor_over_relaxation_time_1e10_W_per_m_K2_s": {"300 K": 2.5, "600 K": 6.2, "900 K": 10}, "doping_at_that_power_factor_per_cm3": {"300 K": 2e+19, "600 K": 4e+19, "900 K": 9e+19}, "seebeck_coefficient_at_that_power_factor_microvolt_per_K": {"300 K": -137, "600 K": -148, "900 K": -154}, "gap_of_these_bands_eV": 2.13}, "structure": {"cell": {"a": 10.816, "b": 6.32, "c": 7.514, "beta": 131.18}, "sites": [["Ba", "2a", 0, 0, 0], ["Cu", "4c", 0.2003, 0.9423, 0.6227], ["Sn", "2b", 0, 0.505, 0.5], ["S", "4c", 0.1715, 0.7397, 0.8357], ["S", "4c", 0.1765, 0.2696, 0.4968]], "relaxed_in": "r²SCAN", "starting_structure": "a calculated one from the Alexandria database"}, "ground_state": {"method": "r²SCAN", "program": "dft", "energy_above_hull_meV_per_atom": 29, "magnetic_order": "none"}, "notes_on_the_results": {"notes": ["The bands are r²SCAN's, corrected by a fit to HSE06's own levels at 44 k-points. Near the edges the fit misses a point that is left out of it by about 5 meV, on average.", "The bands have a gap of 2.13 eV, against a gap of 1.21 eV in r²SCAN with spin–orbit coupling.", "Within 0.3 eV of their bottom, the conduction bands have minima at Γ (one valley).", "A null Seebeck coefficient at one doping is where the Fermi level would lie over 0.5 eV beyond the gap, which wasn't calculated.", "The remaining notes are on the crystal's structure and ground state.", "The crystal lies 29 meV per atom above another structure of this formula, one from the Materials Project in space group P3_121."]}, "run_times": {"this_property": ["r²SCAN+SOC single point with band energies, 6 runs (8 atoms, 45 k-points): from 5 s (bands at 10 k-points) to 20 s (bands at 158 k-points) on 16 vCPUs, summing to 69 s.", "Gaussian-process model of a hybrid's correction to the bands, 3 runs: 2 s each on 4 vCPUs (Intel Xeon), summing to 6 s.", "HSE06+SOC single point with band energies, 2 runs (8 atoms, 3×3×3 k-mesh, light settings): 48 s (bands at 15 k-points) and 1.8 min (bands at 19 k-points) on 16 vCPUs.", "BoltzTraP2, band interpolation and Boltzmann transport (8 atoms, 14 bands, 258 irreducible k-points): 8 s on 4 vCPUs (Intel Xeon).", "BoltzTraP2, band interpolation and search for valleys (8 atoms, 14 bands, 258 irreducible k-points): 3 s on 4 vCPUs (Intel Xeon).", "Together these used 61 vCPU-minutes."]}}